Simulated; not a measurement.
{"formula": "Pd6AgAu2", "space_group": "C2/m", "property": "relaxed structure and formation energy", "method": {"name": "r²SCAN", "program": "dft", "known_error": "On alloys and other crystals with few anions or none in our tests, it missed measured formation enthalpies by 0.05 eV per atom and volumes by 1.5% on average. Its competing phases and elements may have used any of our builds. Put on one zero, their energies agreed within 0.13 meV per atom in nine of ten, but about one magnetic run in fifty ended in another state."}, "notes": ["A learned potential took the relaxation's first steps, and DFT finished it. No distortion of lower symmetry was looked for, except any that an order of spins or orbitals brings, so the crystal may be unstable against one.", "The values with spin–orbit coupling rest on a further run, with no atom moved. All the others leave it out.", "The hull is built from a list of measured and predicted phases of these elements, in the same method. Most of those were relaxed by a learned potential and then loosely by DFT, which in a few left the potential's cell as it was.", "In our tests the cohesive energies of 22 transition metals missed by 0.4 eV per atom on average, and a compound carries its elements' errors in proportion.", "The states at the Fermi level are averaged over about 0.1 eV.", "A label such as Pd1 counts that element's sites, in the structure's order.", "The formation energy is relative to fcc Pd (ferromagnetic in r²SCAN, unlike the real metal; the moments lower that metal by about 10 meV per Pd atom), fcc Ag and fcc Au.", "Our list of phases has no other structure of this formula, so none was compared."], "values": {"formation_energy_eV_per_atom": -0.064, "energy_above_hull_meV_per_atom": 7, "cohesive_energy_eV_per_atom": 3.88, "band_gap_eV": 0.0, "states_at_fermi_level_per_eV_per_atom": 0.98, "unenhanced_sommerfeld_coefficient_mJ_per_K2_per_mol_of_atoms": 2.31, "density_g_per_cm3": 13.39, "volume_Å3_per_atom": 15.71, "magnetic_order": "none", "formation_energy_with_spin_orbit_eV_per_atom": -0.07, "band_gap_with_spin_orbit_eV": 0.0, "states_at_fermi_level_with_spin_orbit_per_eV_per_atom": 0.97, "dimensions_of_bonding": 3, "is_polar": false, "nearest_neighbours_Å": {"Pd–Pd": 2.78, "Pd–Au": 2.8, "Pd–Ag": 2.81}, "neighbours": {"Pd1": "8 Pd at 2.78 to 2.85 Å, 3 Au (1 at 2.81 and 2 at 2.82 Å) and 1 Ag at 2.86 Å [cuboctahedron]", "Pd2": "4 Au (2 at 2.80, 1 at 2.84 and 1 at 2.86 Å), 5 Pd (2 at 2.80, 2 at 2.81 and 1 at 2.82 Å) and 3 Ag (2 at 2.81 and 1 at 2.83 Å) [cuboctahedron]", "Pd3": "9 Pd at 2.78 to 2.85 Å and 3 Au at 2.80 Å [cuboctahedron]", "Ag": "8 Pd (4 at 2.81, 2 at 2.83 and 2 at 2.86 Å) and 4 Au at 2.82 Å [cuboctahedron]", "Au": "10 Pd at 2.80 to 2.86 Å and 2 Ag at 2.82 Å [cuboctahedron]"}, "shortest_distances_of_other_pairs_Å": {"Ag–Ag": 3.92, "Au–Au": 3.92}, "lowest_mixture_of_other_formulas": [{"formula": "Pd3Au", "space_group": "Pm-3m", "share_of_atoms": 0.444, "formation_energy_eV_per_atom": -0.055, "structure_is_from": "the Materials Project"}, {"formula": "Pd2AgAu", "space_group": "Imma", "share_of_atoms": 0.444, "formation_energy_eV_per_atom": -0.104, "structure_is_by_analogy": true}, {"formula": "Pd", "share_of_atoms": 0.111}], "energy_above_that_mixture_meV_per_atom": 7}, "structure": {"cell": {"a": 8.948, "b": 3.924, "c": 8.487, "beta": 108.37}, "sites": [["Pd", "4i", 0.0016, 0, 0.664], ["Pd", "4i", 0.333, 0, 0.1126], ["Pd", "4i", 0.3346, 0, 0.4459], ["Ag", "2a", 0, 0, 0], ["Au", "4i", 0.3323, 0, 0.775]], "relaxed_in": "r²SCAN", "before_relaxation": {"source": "a calculated one from the Alexandria database", "space_group": "C2/m", "cell": {"a": 9.019, "b": 3.982, "c": 8.555, "beta": 108.38}, "sites": [["Pd", "4i", 0.0008, 0, 0.6637], ["Pd", "4i", 0.3336, 0, 0.113], ["Pd", "4i", 0.3348, 0, 0.4459], ["Ag", "2a", 0, 0, 0], ["Au", "4i", 0.3319, 0, 0.7753]]}}, "notes_on_the_results": {"notes": ["The relaxed crystal is itself among the listed phases, one from Alexandria.", "Weak moments appear on a coarse mesh of k-points, but not on the finest."]}, "run_times": {"relaxation_and_ground_state": ["The learned potential PET-MAD, first guess at the structure, which DFT may not use (9 atoms): 10 s on 4 vCPUs (AMD EPYC).", "r²SCAN single point, 2 runs (9 atoms): 14 s (72 k-points, spin-polarised) and 14 s (240 k-points, light settings) on 4 vCPUs (AMD EPYC).", "r²SCAN single point, 18 runs (spin-polarised): from 7 s (9 atoms, 240 k-points, light settings) to 30 s (18 atoms, 144 k-points, light settings) on 16 vCPUs, summing to 4.6 min.", "r²SCAN relaxation, 3 runs (9 atoms): from 22 s (675 k-points, 4 steps) to 41 s (288 k-points, spin-polarised, 7 steps) on 16 vCPUs (AMD EPYC), summing to 1.7 min.", "r²SCAN single point with band energies (9 atoms, 320 k-points, bands at 432 k-points): 21 s on 16 vCPUs (AMD EPYC).", "r²SCAN single point with density of states (9 atoms, 144 k-points, 1,152-point k-mesh for the density of states): 14 s on 16 vCPUs (AMD EPYC).", "r²SCAN+SOC single point with density of states (9 atoms, 144 k-points, 1,152-point k-mesh for the density of states): 45 s on 16 vCPUs (AMD EPYC).", "Together these used 2.1 vCPU-hours."]}}